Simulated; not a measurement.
{"formula": "Ba2NiRhO6", "space_group": "Fm-3m", "property": "surface energy and band edges", "of": {"face": "(1 0 0)", "terminations": ["Ba2O2, with NiRhO4 at 2.01 Å beneath it as cut", "NiRhO4, with Ba2O2 at 2.01 Å beneath it as cut"], "pattern": "2 of 2 that end so"}, "method": {"name": "r²SCAN+U (U = 2.4 eV on Ni) on a slab, with HSE06 for the band edges that are marked so", "program": "dft"}, "notes": ["The cut breaks 24.9 Ba–O (2.84 Å), 3.1 Ni–O (2.09 Å) and 3.1 Rh–O (1.94 Å) bonds per nm², for the two new faces together.", "The slab's two sides differ, so its energy and stress are their means, and any pair of numbers is in the order of the terminations.", "With a U, the d or f electrons at a face may have several states, and no other was sought.", "The slab is bare and stoichiometric. A learned potential (PET-OMat) chose its cut and starting positions, from which r²SCAN+U relaxed it, with its middle held.", "The remaining notes are on the crystal's structure and ground state.", "r²SCAN+U can choose the wrong magnetic order, or give one to a crystal that really has none."], "caution": "Some of these results are doubtful; see the notes after them.", "values": {"mean_surface_energy_J_per_m2": null, "ionisation_energy_eV": null, "electron_affinity_eV": null}, "structure": {"cell": {"a": 8.026}, "sites": [["Ba", "8c", 0.25, 0.25, 0.25], ["Ni", "4a", 0, 0, 0], ["Rh", "4b", 0.5, 0.5, 0.5], ["O", "24e", 0.2581, 0, 0]], "relaxed_in": "r²SCAN+U (U = 2.4 eV on Ni)", "starting_structure": "a calculated one from the Alexandria database", "slab": {"atoms": 80, "thickness_A": 32.2, "surface_cell": {"a": 5.67, "b": 5.67, "gamma": 90.0}}}, "ground_state": {"method": "r²SCAN+U", "program": "dft", "energy_above_hull_meV_per_atom": 19, "magnetic_order": "antiferromagnetic"}, "notes_on_the_results": {"notes": ["The slab, or the cell that it's set against, may not have kept the crystal's state of spins and orbitals, since the slab has under a quarter of that cell's gap. So its figures are unreliable, and none is given as a value.", "The remaining notes are on the crystal's structure and ground state.", "In its magnetic order, a distortion shifts atoms by up to 0.01 Å, which is averaged out in the structure that is given.", "The crystal has moments on Rh, which has no U, and in our tests on such compounds the gap in r²SCAN+U was typically a third of HSE06's.", "The ground state leaves out spin–orbit coupling, which is strong on Rh, and can change or remove the moments, and with them the order and any gap."], "on_the_method": {"known_error": "None applies, since it gives no value."}}, "run_times": {"this_property": ["The learned potential PET-OMat, first guess at the structure, which DFT may not use (40 atoms): 14 s on 4 vCPUs (AMD EPYC).", "The learned potential PET-OMat, screening and relaxations of candidate slabs, 4 runs: from 62 s (at most 96 atoms, 1 face) to 6.5 min (at most 200 atoms, 4 faces) on 16 vCPUs, summing to 12 min.", "r²SCAN+U single point, 2 runs (200 atoms, spin-polarised, cell with vacuum): 13 min (10 k-points) and 18 min (30 k-points) on 32 vCPUs (Intel Xeon).", "r²SCAN+U single point, 21 runs (spin-polarised): from 18 s (40 atoms, 75 k-points) to 18 min (200 atoms, 10 k-points, cell with vacuum) on 16 vCPUs, summing to 57 min.", "r²SCAN+U relaxation in a fixed cell, 10 runs (spin-polarised, cell with vacuum): from 39 s (40 atoms, 16 k-points, 5 steps) to 11 min (200 atoms, 8 k-points, 5 steps) on 16 vCPUs, summing to 39 min.", "r²SCAN+U single point with band energies, 4 runs (spin-polarised): from 15 s (40 atoms, 36 k-points, bands at 1 k-point) to 14 min (200 atoms, 10 k-points, bands at 13 k-points, cell with vacuum) on 16 vCPUs (AMD EPYC), summing to 28 min.", "r²SCAN+U single point with band energies (40 atoms, 16 k-points, bands at 1 k-point, spin-polarised): 29 s on 4 vCPUs (AMD EPYC).", "HSE06 single point with band energies (40 atoms, 16 k-points, bands at 2 k-points, spin-polarised): 42 s on 32 vCPUs (AMD EPYC).", "HSE06 single point, 4 runs (spin-polarised, cell with vacuum): from 4.1 min (40 atoms, 16 k-points) to 14 min (120 atoms, 3 k-points) on 16 vCPUs (AMD EPYC), summing to 31 min.", "Together these used 61 vCPU-hours.", "These runs were for 5 cuts of its faces together."]}}